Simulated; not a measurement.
{"formula": "Li2TaNbO6", "space_group": "R3", "property": "band gap", "method": {"name": "HSE06, without phonons or spin–orbit coupling, but for the values that name the coupling", "program": "dft"}, "notes": ["HSE06's band edges were sought on its k-mesh, at points where the ground state's bands lie at or near their edges, and where its own levels pointed to a narrower gap. So a place that symmetry doesn't fix is usually taken from those bands, and is only rough.", "The change that spin–orbit coupling makes to the gap is from HSE06 made self-consistent with it.", "Coordinates of k are in the reciprocal axes of the conventional cell."], "structure": {"cell": {"a": 5.136, "c": 13.84}, "sites": [["Li", "3a", 0, 0, 0], ["Li", "3a", 0, 0, 0.4965], ["Ta", "3a", 0, 0, 0.7152], ["Nb", "3a", 0, 0, 0.2159], ["O", "9b", 0.0456, 0.3437, 0.7814], ["O", "9b", 0.0466, 0.7029, 0.2817]], "relaxed_in": "r²SCAN", "starting_structure": "an ordered model of a disordered alloy, made by putting other elements into a structure from the Materials Project or the Crystallography Open Database and relaxing it with the learned potential PET-OMat"}, "values": {"band_gap_eV": 5.11, "gap_type": "indirect", "valence_top_at": "near k = (0, 0, 0.5)", "conduction_bottom_at": "near k = (0.13, −0.08, 0.19)", "least_direct_gap_eV": 5.16, "least_direct_gap_at": "Γ", "band_gap_with_spin_orbit_eV": 5.05, "least_direct_gap_with_spin_orbit_eV": 5.12}, "ground_state": {"method": "r²SCAN", "program": "dft", "energy_above_hull_meV_per_atom": 2, "band_gap_eV": 4.07, "band_gap_with_spin_orbit_eV": 4.0, "magnetic_order": "none"}, "notes_on_the_results": {"notes": ["At their nearest, the two edges' k-points lie 0.21 Å⁻¹ apart."], "on_the_method": {"known_error": "In our tests on 35 oxides of early transition metals to which it gave over 4 eV, HSE06's gap was always wider than the measured one, mostly an edge of absorption, by 1.0 eV on average."}}, "run_times": {"this_property": ["HSE06 single point with band energies, 2 runs (10 atoms): 10 s (50 k-points, bands at 2 k-points) and 14 s (4×4×4 k-mesh, bands at 6 k-points) on 16 vCPUs (AMD EPYC).", "HSE06+SOC single point with band energies (10 atoms, 50 k-points, bands at 2 k-points): 58 s on 16 vCPUs (AMD EPYC).", "Together these used 22 vCPU-minutes."]}}